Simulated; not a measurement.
{"formula": "Ba6HfO8", "space_group": "Fm-3m", "property": "Seebeck coefficient against doping and temperature", "of": {"carriers": "holes"}, "method": {"name": "Boltzmann equation at a constant relaxation time, on r²SCAN's bands with spin–orbit coupling", "program": "The DFT code and BoltzTraP2 26.3.1", "known_error": "In our only tests with gaps over 1 eV in r²SCAN, on three oxides and TiCoSb, whose gaps reach 2.2 eV, it fell short of all 14 measured coefficients, typically by a third."}, "notes": ["BoltzTraP2 interpolated the bands from 31 k-points that symmetry leaves distinct, and misses further points near the edges by about 2 meV.", "Each mass is that of one parabolic band with as many holes and the same conductivity or Seebeck coefficient.", "While one sign of carrier conducts, the coefficient depends on how the relaxation time changes with energy, and not on its length. The second set of values has scattering in proportion to the density of states, which in doped crystals missed measurements by more, nearly always falling short, and sometimes had the wrong sign.", "Doping only moves the Fermi level in the static crystal's bands, which is crude at 10²¹ per cm³. Phonon drag and polarons are left out, and whether the crystal can be so doped or so heated isn't calculated.", "The remaining notes are on the crystal's structure and ground state.", "The gap in r²SCAN is typically 20 to 30% too narrow, by our tests."], "caution": "Some of these results are doubtful; see the notes after them.", "values": {"net_doping_per_cm3": [1e+18, 1e+19, 1e+20, 1e+21], "seebeck_coefficient_microvolt_per_K": {"300 K": [643, 448, 277, 138], "600 K": [780, 582, 386, 199], "900 K": [830, 632, 434, 240]}, "seebeck_coefficient_with_scattering_by_density_of_states_microvolt_per_K": {"300 K": [480, 286, 118, 52], "600 K": [644, 447, 255, 104], "900 K": [731, 532, 336, 157]}, "conductivity_over_relaxation_time_1e18_per_ohm_m_s": {"300 K": [0.016, 0.16, 1.5, 14], "600 K": [0.012, 0.12, 1.2, 11], "900 K": [0.0091, 0.091, 0.9, 8.4]}, "fermi_level_below_the_valence_band_top_eV": {"300 K": [-0.11, -0.05, 0.02, 0.11], "600 K": [-0.31, -0.19, -0.07, 0.06], "900 K": [-0.54, -0.37, -0.19, 0.0]}, "conductivity_mass_in_electron_masses": {"300 K": [1.8, 1.8, 1.9, 2.0], "600 K": [2.3, 2.3, 2.4, 2.6], "900 K": [3.1, 3.1, 3.1, 3.3]}, "seebeck_mass_in_electron_masses": {"300 K": [3.2, 3.3, 3.9, 5.4], "600 K": [4.6, 4.6, 4.7, 4.8], "900 K": [4.5, 4.5, 4.5, 4.5]}, "highest_power_factor_over_relaxation_time_1e10_W_per_m_K2_s": {"300 K": 27, "600 K": 43, "900 K": 48}, "doping_at_that_power_factor_per_cm3": {"300 K": 1e+21, "600 K": 1e+21, "900 K": 1e+21}, "seebeck_coefficient_at_that_power_factor_microvolt_per_K": {"300 K": 138, "600 K": 199, "900 K": 240}, "gap_of_these_bands_eV": 2.75}, "structure": {"cell": {"a": 10.761}, "sites": [["Ba", "24d", 0, 0.25, 0.25], ["Hf", "4a", 0, 0, 0], ["O", "8c", 0.25, 0.25, 0.25], ["O", "24e", 0.1992, 0, 0]], "relaxed_in": "r²SCAN", "starting_structure": "a calculated one from the Alexandria database"}, "ground_state": {"method": "r²SCAN", "program": "dft", "energy_above_hull_meV_per_atom": 67, "magnetic_order": "none"}, "notes_on_the_results": {"notes": ["The bands have a gap of 2.75 eV, against a gap of 2.82 eV without spin–orbit coupling.", "Within 0.3 eV of their top, the valence bands have maxima at Γ (one valley), at Γ (one valley, shared by 2 bands, 0.06 eV lower), at X (3 valleys, 0.09 eV lower), at W (6 valleys, 0.10 eV lower) and further off at other points. Valleys with a barrier of under 15 meV between them count as one.", "The highest power factor is sought among the dopings of 10¹⁷ to 10²¹ per cm³ that give the coefficient the carriers' own sign, and leave the Fermi level within 0.5 eV of the gap. At 300, 600 and 900 K it is still rising at one of those limits."]}, "run_times": {"this_property": ["r²SCAN+SOC single point with band energies, 2 runs (15 atoms, 3×3×3 k-mesh): 8 s (bands at 10 k-points) and 23 s (bands at 43 k-points) on 16 vCPUs (Intel Xeon).", "r²SCAN+SOC single point with band energies (15 atoms, 3×3×3 k-mesh, bands at 2 k-points): 19 s on 4 vCPUs (Intel Xeon).", "BoltzTraP2, band interpolation and Boltzmann transport (15 atoms, 18 bands, 31 irreducible k-points): 5 s on 4 vCPUs (AMD EPYC).", "BoltzTraP2, band interpolation and search for valleys (15 atoms, 18 bands, 31 irreducible k-points): 2 s on 4 vCPUs (AMD EPYC).", "Together these used 10 vCPU-minutes."]}}